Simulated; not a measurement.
{"formula": "KCN", "space_group": "Pmmn", "property": "relaxed structure and ground state", "method": {"name": "optB86b-vdW", "program": "VASP 6.6.1", "in_general": "The crystal is relaxed with density functional theory in VASP, a plane-wave PAW code, using optB86b-vdW, a nonlocal van der Waals functional, with spin. DFT starts from a learned potential's guess (PET-MAD or PET-OMat) where that lies near the starting structure, and from the starting structure too where the guess goes far. A few collinear magnetic orders are tried wherever a moment survives, and the relaxation keeps the starting symmetry unless such an order lowers it. All this is at 0 K, for perfectly ordered crystals, without zero-point energy, spin–orbit coupling or a Hubbard U. VASP gives the energies, forces and stresses, and our own optimiser moves the atoms and the cell, with the stress corrected for the finite cutoff.", "caveats": ["At room temperature it is cubic, with its CN ions oriented at random. This is the ordered orthorhombic form that it takes when cold."]}, "values": {"volume_Å3_per_atom": 22.11, "density_g_per_cm3": 1.63, "formation_energy_eV_per_atom": -0.362, "band_gap_eV": 5.07, "least_direct_gap_eV": 5.35, "magnetic_order": "none"}, "structure": {"origin_choice": 2, "cell": {"a": 4.142, "b": 6.043, "c": 5.3}, "sites": [["K", "2a", 0.25, 0.25, 0.2245], ["C", "2b", 0.25, 0.75, 0.3628], ["N", "2b", 0.25, 0.75, 0.1405]], "relaxed_in": "optB86b-vdW", "starting_structure": "a calculated one from the Materials Cloud three-dimensional crystals database, as copied in the data set Massive Atomic Diversity", "before_relaxation": {"space_group": "Pmmn", "origin_choice": 2, "cell": {"a": 4.145, "b": 6.061, "c": 5.267}, "sites": [["K", "2a", 0.25, 0.25, 0.2275], ["C", "2b", 0.25, 0.75, 0.3602], ["N", "2b", 0.25, 0.75, 0.1366]]}}, "notes_on_the_results": {"notes": ["Relaxed KCN: space group Pmmn, 6 atoms in the primitive cell, 22.11 Å³ per atom, 1.63 g/cm³", "Neighbours: K has 4 N (2 at 2.83 and 2 at 3.05 Å) and 4 C (2 at 3.01 and 2 at 3.11 Å). C has 1 N at 1.18 Å and 4 K (2 at 3.01 and 2 at 3.11 Å). N has 1 C at 1.18 Å and 4 K (2 at 2.83 and 2 at 3.05 Å).", "Formation energy: −0.362 eV per atom, from bcc K (space group Im-3m), graphite (space group P6_3/mmc) and N₂ molecules.", "Magnetism: no moments survive from a start with parallel spins.", "Band gap (optB86b-vdW): 5.07 eV, indirect, from the zone-boundary point k = (0, 0, 0.5) to Γ. The least direct gap is 5.35 eV, at a point near k = (0, 0, 0.21). Here k is in the reciprocal axes of the conventional cell."]}, "run_times": {"this_calculation": ["VASP, optB86b-vdW single point, 2 runs (6 atoms): 25 s (144 k-points) and 26 s (36 k-points, spin-polarised, light settings) on 16 vCPUs.", "The learned potential PET-OMat, finite-difference Hessian to precondition DFT's relaxation (6 atoms): 7 s on 4 vCPUs (AMD EPYC).", "VASP, optB86b-vdW relaxation (6 atoms, 36 k-points, 4 steps): 59 s on 16 vCPUs (Intel Xeon).", "VASP, optB86b-vdW single point with band energies (6 atoms, 72 k-points, bands at 137 k-points): 50 s on 16 vCPUs (AMD EPYC).", "Together these used 43 vCPU-minutes."]}}